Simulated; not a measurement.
{"formula": "PdRhF6", "space_group": "R-3", "property": "effective masses", "method": {"name": "r²SCAN without spin–orbit coupling or phonons, as the bare bands' conductivity masses, averaged over each edge's carriers at 300 K", "program": "The DFT code and BoltzTraP2 26.3.1", "known_error": "We have no test on magnets or on bands as narrow as its electrons' and holes', whose masses depend strongly on the functional, and whose real carriers often hop as small polarons."}, "notes": ["A carrier's mass is the harmonic mean over directions.", "The distance to the next band is the least at one k-point, among the states within 0.1 eV of the edge.", "The masses are averaged over magnetic domains.", "The moments are held in their order, which a real crystal may have lost at 300 K. Another order, even of nearly the same energy, can halve or double a heavy mass.", "The remaining notes are on the crystal's structure and ground state.", "r²SCAN can choose the wrong magnetic order, or give one to a crystal that really has none."], "caution": "Some of these results are doubtful; see the notes after them.", "values": {"electron_mass_mₑ": 8.1, "electron_masses_by_direction_mₑ": {"in the ab plane": 8.1, "along c": 8.2}, "electron_density_of_states_mass_mₑ": 14, "effective_density_of_conduction_states_at_300_K_per_cm3": 1.4e+21, "distance_to_the_next_conduction_band_of_its_spin_eV": 0.52, "hole_mass_mₑ": 4.0, "hole_masses_by_direction_mₑ": {"in the ab plane": 4.2, "along c": 3.5}, "hole_density_of_states_mass_mₑ": 4.5, "effective_density_of_valence_states_at_300_K_per_cm3": 2.4e+20, "distance_to_the_next_valence_band_of_its_spin_eV": 0.19}, "structure": {"cell": {"a": 4.931, "c": 13.945}, "sites": [["Pd", "3a", 0, 0, 0], ["Rh", "3b", 0, 0, 0.5], ["F", "18f", 0.0118, 0.341, 0.2477]], "relaxed_in": "r²SCAN", "starting_structure": "a calculated one from the Open Quantum Materials Database"}, "ground_state": {"method": "r²SCAN", "program": "dft", "energy_above_hull_meV_per_atom": 14, "magnetic_order": "antiferromagnetic"}, "notes_on_the_results": {"notes": ["The gap of these bands, 0.19 eV, is well under HSE06's, 1.48, so their edges may be other states than the real ones, or have other shapes.", "The magnetic cell is twice as large as the crystal's primitive cell. That folds the bands, so the next band can be the same one, brought from another wavevector.", "The remaining notes are on the crystal's structure and ground state.", "In its magnetic order, a distortion strains the crystal by up to 2.8% and shifts atoms by up to 0.05 Å, which is averaged out in the structure that is given.", "Without a U, the gap in r²SCAN of a compound with moments on an open d shell can be several times too narrow."]}, "run_times": {"this_property": ["r²SCAN single point with band energies, 5 runs (16 atoms, 512 k-points, spin-polarised): from 39 s (bands at 141 k-points) to 56 s (bands at 320 k-points) on 16 vCPUs (AMD EPYC), summing to 3.9 min.", "BoltzTraP2, band interpolation and Boltzmann transport (16 atoms, 10 bands, 404 irreducible k-points): 6 s on 4 vCPUs (Intel Xeon).", "Together these used 62 vCPU-minutes."]}}